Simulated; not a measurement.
{"formula": "IrTe6I3", "space_group": "R-3c", "property": "phonon spectrum", "method": {"name": "harmonic phonons by finite displacements in r²SCAN+rVV10", "program": "The DFT code for the forces and phonopy 4.13 for the interpolation, with our own scripts for the force constants and sums", "known_error": "In our tests of r²SCAN on insulators without moments, the highest optical frequency at Γ, without any longitudinal shift, was typically 1.3% from the measured one (91 crystals) and the entropy at 298 K 1.2% (62), with nine in ten within about 6 and 4%, but one soft polar mode was 30% too low."}, "notes": ["The force constants are from frozen waves at 4 distinct wavevectors, on a superlattice that is at least 19 Å across.", "The LO–TO splitting is from Born charges and ε∞ found by perturbation theory with r²SCAN.", "The optical frequencies at Γ are without the shift of the longitudinal modes.", "The sums over the modes are given whether or not the crystal survives to each temperature, and leave out anharmonicity and thermal expansion.", "An instability between the calculated wavevectors could be missed, as could a weak one to a uniform strain.", "The Debye temperature is that of a Debye spectrum with the same mean frequency, and can lie far from the usual one, which rests on the sound waves.", "Wavevectors q are in the reciprocal axes of the conventional cell. After ≡ comes the shortest equivalent one.", "The values leave out spin–orbit coupling.", "The remaining notes are on the crystal's structure and ground state.", "Without spin–orbit coupling, a narrow gap in r²SCAN+rVV10 of a compound of Sb, Te, Hg or Tl can be too wide as well as too narrow.", "With spin–orbit coupling a gap in r²SCAN+rVV10 is usually too narrow, so it needn't be nearer the real one than the gap without."], "caution": "Some of these results are doubtful; see the notes after them.", "structure": {"cell": {"a": 15.447, "c": 10}, "sites": [["Ir", "6a", 0, 0, 0.25], ["Te", "36f", 0.0684, 0.1632, 0.0959], ["I", "18e", 0.7309, 0, 0.25]], "relaxed_in": "r²SCAN+rVV10", "starting_structure": "a calculated one from the Materials Project"}, "values": {"has_imaginary_modes": false, "highest_frequency_cm-1": 179, "optical_frequencies_at_gamma_cm-1": [21, 22, 22, 24, 33, 33, 37, 57, 57, 60, 60, 60, 67, 71, 71, 81, 82, 82, 87, 88, 88, 92, 102, 102, 103, 103, 109, 109, 113, 115, 115, 115, 118, 123, 123, 125, 126, 126, 138, 138, 147, 147, 152, 153, 154, 154, 155, 155, 155, 161, 167, 167, 169, 173, 173, 174, 174], "highest_longitudinal_frequency_at_gamma_cm-1": 179, "frequencies_at_zone_boundary_cm-1": {"q = (0, 1/2, 1) ≡ (1/2, 1/2, 0)": [13, 21, 23, 25, 28, 29, 30, 33, 35, 43, 49, 55, 57, 61, 64, 71, 76, 76, 78, 81, 84, 91, 91, 96, 97, 98, 100, 101, 104, 108, 111, 112, 115, 116, 117, 119, 123, 123, 125, 125, 126, 135, 138, 147, 148, 152, 152, 153, 156, 157, 158, 161, 163, 164, 169, 170, 173, 174, 176, 179], "q = (1/2, 0, 1/2)": [19, 19, 24, 24, 29, 29, 33, 33, 35, 35, 49, 49, 52, 52, 71, 71, 73, 73, 82, 82, 87, 87, 93, 93, 98, 98, 103, 103, 106, 106, 110, 110, 114, 114, 118, 118, 124, 124, 124, 124, 140, 140, 142, 142, 149, 149, 153, 153, 156, 156, 161, 161, 163, 163, 168, 168, 174, 174, 177, 177], "q = (0, 0, 3/2) ≡ (0, 1, 1/2)": [26, 26, 26, 26, 32, 32, 37, 37, 37, 37, 52, 52, 57, 57, 69, 69, 69, 69, 88, 88, 88, 88, 94, 94, 97, 97, 97, 97, 108, 108, 115, 115, 115, 115, 118, 118, 123, 123, 123, 123, 139, 139, 142, 142, 142, 142, 152, 152, 162, 162, 162, 162, 164, 164, 168, 168, 176, 176, 176, 176]}, "dispersion_cm-1": {"(ζ, 0, 0)": {"ζ = 0": [0, 0, 0, 21, 22, 23, 24, 33, 33, 37, 57, 57, 60, 60, 60, 67, 71, 71, 81, 82, 82, 87, 88, 92, 92, 102, 102, 103, 103, 109, 109, 113, 115, 115, 118, 120, 123, 123, 125, 126, 126, 138, 138, 147, 147, 152, 153, 154, 154, 155, 155, 161, 162, 167, 167, 169, 173, 174, 174, 179], "ζ = 3/4*": [19, 21, 24, 25, 26, 28, 32, 32, 35, 42, 50, 52, 59, 61, 63, 72, 74, 76, 77, 80, 88, 90, 91, 94, 95, 98, 102, 102, 104, 109, 110, 110, 116, 117, 118, 119, 123, 123, 125, 125, 126, 136, 137, 147, 148, 152, 152, 156, 156, 157, 158, 161, 162, 163, 169, 170, 174, 174, 176, 178], "ζ = 3/2": [13, 21, 23, 25, 28, 29, 30, 33, 35, 43, 49, 55, 57, 61, 64, 71, 76, 76, 78, 81, 84, 91, 91, 96, 97, 98, 100, 101, 104, 108, 111, 112, 115, 116, 117, 119, 123, 123, 125, 125, 126, 135, 138, 147, 148, 152, 152, 153, 156, 157, 158, 161, 163, 164, 169, 170, 173, 174, 176, 179]}, "(ζ, ζ, 0)": {"ζ = 0": [0, 0, 0, 21, 22, 23, 24, 33, 33, 37, 57, 57, 60, 60, 60, 67, 71, 71, 81, 82, 82, 87, 88, 92, 92, 102, 102, 103, 103, 109, 109, 113, 115, 115, 118, 120, 123, 123, 125, 126, 126, 138, 138, 147, 147, 152, 153, 154, 154, 155, 155, 161, 162, 167, 167, 169, 173, 174, 174, 179], "ζ = 1/3*": [9, 19, 22, 24, 25, 29, 29, 32, 35, 39, 51, 55, 58, 61, 64, 70, 74, 75, 78, 81, 84, 89, 92, 94, 95, 98, 100, 103, 105, 108, 111, 112, 115, 116, 117, 119, 123, 123, 125, 126, 126, 136, 137, 147, 148, 152, 152, 154, 157, 157, 158, 161, 163, 163, 169, 170, 174, 174, 176, 179], "ζ = 1/2": [13, 21, 23, 25, 28, 29, 30, 33, 35, 43, 49, 55, 57, 61, 64, 71, 76, 76, 78, 81, 84, 91, 91, 96, 97, 98, 100, 101, 104, 108, 111, 112, 115, 116, 117, 119, 123, 123, 125, 125, 126, 135, 138, 147, 148, 152, 152, 153, 156, 157, 158, 161, 163, 164, 169, 170, 173, 174, 176, 179]}, "(0, 0, ζ)": {"ζ = 0": [0, 0, 0, 21, 22, 22, 24, 33, 33, 37, 57, 57, 60, 60, 60, 71, 71, 81, 82, 82, 86, 87, 88, 88, 92, 102, 102, 103, 103, 109, 109, 113, 115, 115, 116, 118, 123, 123, 126, 126, 138, 138, 147, 147, 149, 152, 153, 154, 154, 155, 155, 155, 161, 167, 167, 172, 173, 173, 174, 174], "ζ = 3/4*": [22, 22, 23, 23, 24, 24, 33, 33, 35, 40, 49, 49, 63, 63, 63, 74, 74, 74, 82, 82, 84, 89, 89, 92, 96, 96, 97, 103, 103, 111, 111, 112, 115, 115, 118, 119, 123, 123, 124, 124, 134, 138, 138, 147, 147, 152, 153, 156, 156, 156, 159, 160, 160, 164, 167, 170, 174, 174, 176, 176], "ζ = 3/2": [26, 26, 26, 26, 32, 32, 37, 37, 37, 37, 52, 52, 57, 57, 69, 69, 69, 69, 88, 88, 88, 88, 94, 94, 97, 97, 97, 97, 108, 108, 115, 115, 115, 115, 118, 118, 123, 123, 123, 123, 139, 139, 142, 142, 142, 142, 152, 152, 162, 162, 162, 162, 164, 164, 168, 168, 176, 176, 176, 176]}}, "density_of_states": {"bin_width_cm-1": 10, "percent_of_modes": [0, 2, 8, 6, 3, 3, 4, 6, 5, 8, 7, 9, 7, 4, 5, 9, 8, 7]}, "mean_frequency_cm-1": 104, "mean_frequency_by_element_cm-1": {"Ir": 139, "Te": 117, "I": 67}, "debye_temperature_of_the_mean_frequency_K": 200, "widest_gap_cm-1": 0, "zero_point_energy_meV_per_atom": 19.4, "vibrational_free_energy_meV_per_atom": {"50 K": 17, "100 K": 9, "200 K": -22, "298 K": -64, "600 K": -239, "1000 K": -532}, "vibrational_entropy_J_per_K_mol_atoms": {"50 K": 9.7, "100 K": 21.4, "200 K": 36.8, "298 K": 46.4, "600 K": 63.6, "1000 K": 76.3}, "isochoric_heat_capacity_J_per_K_mol_atoms": {"50 K": 12.9, "100 K": 20.3, "200 K": 23.6, "298 K": 24.3, "600 K": 24.8, "1000 K": 24.9}, "isochoric_specific_heat_at_298_K_J_per_g_K": 0.182, "mean_on_site_force_constant_N_per_m": {"Ir": 249, "Te": 116, "I": 43}, "rms_displacement_along_one_axis_at_298_K_Å": null, "rms_displacement_along_one_axis_at_0_K_Å": null, "rms_displacement_by_axis_at_298_K_Å": null}, "ground_state": {"method": "r²SCAN+rVV10", "program": "dft", "energy_above_hull_meV_per_atom": 0, "magnetic_order": "none"}, "notes_on_the_results": {"notes": ["No mode is imaginary at the wavevectors that were calculated. Between them the interpolation dips to 5i cm⁻¹ in a few modes, which is probably its own error.", "The zone's boundary is listed only where a wave doubles the cell. The softest mode there has 63% of its kinetic energy on Te, 21% on I and 17% on Ir.", "The spectrum has no gap wider than 6 cm⁻¹.", "The displacements are unsettled and may be far off, and the sums at 50 to 200 K are less sure than the rest, since they rest on the longest waves, which the interpolation makes too soft.", "The dispersion's lines are in the reciprocal axes of the conventional cell, and run from Γ up to the wave that doubles the primitive cell. A point with * is interpolated, which is least sure for the lowest branches, and can make a real mode imaginary. At ζ = 0 the longitudinal modes have their shift for that direction. Here the interpolation may well make the lowest modes too soft.", "The remaining notes are on the crystal's structure and ground state.", "The ground state's band edges weren't searched for again with spin–orbit coupling, so its gap with that may be too wide."]}, "run_times": {"this_property": ["r²SCAN+rVV10 single point, 49 runs: from 19 s (20 atoms, 128 k-points) to 5.7 min (40 atoms, 64 k-points) on 16 vCPUs, summing to 1.7 h.", "r²SCAN DFPT permittivity and Born charges with their ground state (20 atoms, 32 k-points, further k-points of its own for the field's response): 2.4 min on 16 vCPUs (AMD EPYC).", "phonopy, phonon spectrum and thermal properties from given force constants (20 atoms): 6 s on 4 vCPUs (Intel Xeon).", "phonopy, phonon density of states from given force constants (20 atoms): 2 s on 4 vCPUs (Intel Xeon).", "phonopy, phonon dispersion from given force constants (20 atoms): 2 s on 4 vCPUs (Intel Xeon).", "Together these used 27 vCPU-hours."]}}